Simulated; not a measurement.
{"series": "Core levels after adsorption of compounds of Al on α-cristobalite SiO₂(101) with 4.9 Si–CH₃ per nm²", "what_changes": "the ligands", "about": "These values are gathered from the members' own records, and the series may have further members that aren't given here. A pair of members is compared in the methods that have both. The methods disagree on it if two put it in opposite orders, each by more than any stated margin, and it's otherwise too close to tell if one is within that margin. Signs are counted likewise. A percentage is null where the mean size is within the margin. Agreement between methods doesn't show that they're right.", "quantities": [{"quantity": "Al 2p3/2 binding energy from the clean face's vacuum level, in eV", "methods_and_checks": ["Plane-wave PAW DFT in VASP 6.6.1, as the difference of total energies with and without a core hole, corrected on a surface for the hole's periodic images. Each functional takes the same structure, which r²SCAN+rVV10 in our DFT code relaxed, mostly from a learned potential's proposal. Each element's binding energies are tied to one measured line, so the functionals' agreement on their size shows little, and it's their changes between members that test them. The runs have a frozen core, and on our test molecules r²SCAN's 2p shifts of Al, Si, P and S were on average 6 to 7% larger than all-electron PySCF's, by up to 0.6 eV, and some metals' were off by as large a share or more. A small shift whose initial- and final-state parts nearly cancel can be off by a larger one. A member with unlike atoms of an element gives the sort that its note names. Unless the quantity names an element, that atom can be of another element from one member to the next, as the one that binds comes first. Outside metals each face has its own zero, its vacuum level, so a change of binding energy between faces includes that of their potentials, and spectra wouldn't show it as it stands. Members can differ in their site and coverage, and their own records have the known errors."], "members": [{"member": "AlCl3", "note": "2p3/2 of Al in AlCl3, bonded to 3 Cl, and to O of the surface; its sort is unchecked against measurements", "r²SCAN": 80.23, "HSE06": 80.18, "PBEsol": 79.94}, {"member": "AlMe2Cl", "note": "2p3/2 of Al in AlMe2Cl, bonded to 2 C and Cl, and to O of the surface; its sort is unchecked against measurements", "r²SCAN": 78.44, "HSE06": 78.39, "PBEsol": 78.29}], "agreement": {"margin": 0.1, "all methods": {"on_each_member's_sign": {"agree": 2, "disagree": 0}, "on_each_pair's_order": {"agree": 1, "disagree": 0}}, "HSE06 against r²SCAN": {"on_each_member's_sign": {"agree": 2, "disagree": 0}, "on_each_pair's_order": {"agree": 1, "disagree": 0}, "mean_difference": -0.05, "mean_absolute_difference_as_percent_of_the_mean_size": 0.1, "mean_absolute_difference_in_changes_between_members_as_percent_of_their_mean_size": 0.0}, "PBEsol against r²SCAN": {"on_each_member's_sign": {"agree": 2, "disagree": 0}, "on_each_pair's_order": {"agree": 1, "disagree": 0}, "mean_difference": -0.22, "mean_absolute_difference_as_percent_of_the_mean_size": 0.3, "mean_absolute_difference_in_changes_between_members_as_percent_of_their_mean_size": 7.8}}}, {"quantity": "shift of the named atom's line from the free molecule's, in eV", "methods_and_checks": ["Plane-wave PAW DFT in VASP 6.6.1, as the difference of total energies with and without a core hole, corrected on a surface for the hole's periodic images. Each functional takes the same structure, which r²SCAN+rVV10 in our DFT code relaxed, mostly from a learned potential's proposal. Each element's binding energies are tied to one measured line, so the functionals' agreement on their size shows little, and it's their changes between members that test them. The runs have a frozen core, and on our test molecules r²SCAN's 2p shifts of Al, Si, P and S were on average 6 to 7% larger than all-electron PySCF's, by up to 0.6 eV, and some metals' were off by as large a share or more. A small shift whose initial- and final-state parts nearly cancel can be off by a larger one. A member with unlike atoms of an element gives the sort that its note names. Unless the quantity names an element, that atom can be of another element from one member to the next, as the one that binds comes first. Outside metals each face has its own zero, its vacuum level, so a change of binding energy between faces includes that of their potentials, and spectra wouldn't show it as it stands. Members can differ in their site and coverage, and their own records have the known errors."], "members": [{"member": "AlCl3", "note": "2p3/2 of Al in AlCl3, bonded to 3 Cl, and to O of the surface; counted from free AlCl3's Al bonded to 3 Cl; its sort is unchecked against measurements", "r²SCAN": -2.41, "HSE06": -2.46, "PBEsol": -2.46}, {"member": "AlMe2Cl", "note": "2p3/2 of Al in AlMe2Cl, bonded to 2 C and Cl, and to O of the surface; counted from free AlMe2Cl's Al bonded to 2 C and Cl; its sort is unchecked against measurements", "r²SCAN": -2.01, "HSE06": -2.05, "PBEsol": -2.07}], "agreement": {"margin": 0.1, "all methods": {"on_each_member's_sign": {"agree": 2, "disagree": 0}, "on_each_pair's_order": {"agree": 1, "disagree": 0}}, "HSE06 against r²SCAN": {"on_each_member's_sign": {"agree": 2, "disagree": 0}, "on_each_pair's_order": {"agree": 1, "disagree": 0}, "mean_difference": -0.045, "mean_absolute_difference_as_percent_of_the_mean_size": 2.0, "mean_absolute_difference_in_changes_between_members_as_percent_of_their_mean_size": 2.5}, "PBEsol against r²SCAN": {"on_each_member's_sign": {"agree": 2, "disagree": 0}, "on_each_pair's_order": {"agree": 1, "disagree": 0}, "mean_difference": -0.055, "mean_absolute_difference_as_percent_of_the_mean_size": 2.5, "mean_absolute_difference_in_changes_between_members_as_percent_of_their_mean_size": 2.5}}}, {"quantity": "Cl 2p3/2 binding energy from the clean face's vacuum level, in eV", "methods_and_checks": ["Plane-wave PAW DFT in VASP 6.6.1, as the difference of total energies with and without a core hole, corrected on a surface for the hole's periodic images. Each functional takes the same structure, which r²SCAN+rVV10 in our DFT code relaxed, mostly from a learned potential's proposal. Each element's binding energies are tied to one measured line, so the functionals' agreement on their size shows little, and it's their changes between members that test them. The runs have a frozen core, and on our test molecules r²SCAN's 2p shifts of Al, Si, P and S were on average 6 to 7% larger than all-electron PySCF's, by up to 0.6 eV, and some metals' were off by as large a share or more. A small shift whose initial- and final-state parts nearly cancel can be off by a larger one. A member with unlike atoms of an element gives the sort that its note names. Unless the quantity names an element, that atom can be of another element from one member to the next, as the one that binds comes first. Outside metals each face has its own zero, its vacuum level, so a change of binding energy between faces includes that of their potentials, and spectra wouldn't show it as it stands. Members can differ in their site and coverage, and their own records have the known errors."], "members": [{"member": "AlCl3", "note": "2p3/2 of Cl in AlCl3, bonded to Al; its sort is unchecked against measurements", "r²SCAN": 203.96, "HSE06": 203.93, "PBEsol": 203.95}, {"member": "AlMe2Cl", "note": "2p3/2 of Cl in AlMe2Cl, bonded to Al; its sort is unchecked against measurements", "r²SCAN": 203.31, "HSE06": 203.26, "PBEsol": 203.32}], "agreement": {"margin": 0.1, "all methods": {"on_each_member's_sign": {"agree": 2, "disagree": 0}, "on_each_pair's_order": {"agree": 1, "disagree": 0}}, "HSE06 against r²SCAN": {"on_each_member's_sign": {"agree": 2, "disagree": 0}, "on_each_pair's_order": {"agree": 1, "disagree": 0}, "mean_difference": -0.04, "mean_absolute_difference_as_percent_of_the_mean_size": 0.0, "mean_absolute_difference_in_changes_between_members_as_percent_of_their_mean_size": 3.1}, "PBEsol against r²SCAN": {"on_each_member's_sign": {"agree": 2, "disagree": 0}, "on_each_pair's_order": {"agree": 1, "disagree": 0}, "mean_difference": 0.0, "mean_absolute_difference_as_percent_of_the_mean_size": 0.0, "mean_absolute_difference_in_changes_between_members_as_percent_of_their_mean_size": 3.1}}}, {"quantity": "shift from the substrate's own line, of a surface atom that the species has changed, in eV", "methods_and_checks": ["Plane-wave PAW DFT in VASP 6.6.1, as the difference of total energies with and without a core hole, corrected on a surface for the hole's periodic images. Each functional takes the same structure, which r²SCAN+rVV10 in our DFT code relaxed, mostly from a learned potential's proposal. Each element's binding energies are tied to one measured line, so the functionals' agreement on their size shows little, and it's their changes between members that test them. The runs have a frozen core, and on our test molecules r²SCAN's 2p shifts of Al, Si, P and S were on average 6 to 7% larger than all-electron PySCF's, by up to 0.6 eV, and some metals' were off by as large a share or more. A small shift whose initial- and final-state parts nearly cancel can be off by a larger one. A member with unlike atoms of an element gives the sort that its note names. Unless the quantity names an element, that atom can be of another element from one member to the next, as the one that binds comes first. Outside metals each face has its own zero, its vacuum level, so a change of binding energy between faces includes that of their potentials, and spectra wouldn't show it as it stands. Members can differ in their site and coverage, and their own records have the known errors."], "members": [{"member": "AlCl3", "note": "1s of surface O bonded to 2 Si, and to Al of the species; its sort is unchecked against measurements", "r²SCAN": 1.5, "HSE06": 1.52, "PBEsol": 1.43}, {"member": "AlMe2Cl", "note": "1s of surface O bonded to 2 Si, and to Al of the species; its sort is unchecked against measurements", "r²SCAN": 1.03, "HSE06": 1.04, "PBEsol": 0.98}], "agreement": {"margin": 0.1, "all methods": {"on_each_member's_sign": {"agree": 2, "disagree": 0}, "on_each_pair's_order": {"agree": 1, "disagree": 0}}, "HSE06 against r²SCAN": {"on_each_member's_sign": {"agree": 2, "disagree": 0}, "on_each_pair's_order": {"agree": 1, "disagree": 0}, "mean_difference": 0.015, "mean_absolute_difference_as_percent_of_the_mean_size": 1.2, "mean_absolute_difference_in_changes_between_members_as_percent_of_their_mean_size": 2.1}, "PBEsol against r²SCAN": {"on_each_member's_sign": {"agree": 2, "disagree": 0}, "on_each_pair's_order": {"agree": 1, "disagree": 0}, "mean_difference": -0.06, "mean_absolute_difference_as_percent_of_the_mean_size": 4.7, "mean_absolute_difference_in_changes_between_members_as_percent_of_their_mean_size": 4.3}}}]}